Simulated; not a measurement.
{"formula": "Ca2Cu[B(OH)4]2(OH)4", "space_group": "P-1", "property": "a calculation that gave no result", "of": {"calculation": "magnetocrystalline anisotropy", "settings": {"functional": "r2SCAN", "self-consistent": false}}, "method": {"name": "magnetocrystalline anisotropy, for the crystal as relaxed in r²SCAN+U (U = 3 eV on Cu)", "program": "dft"}, "notes": ["The remaining notes are on the crystal's structure and ground state.", "A real form can lie above another if it is made at high pressure or temperature. DFT can also misrank two forms, as r²SCAN puts rutile above anatase, and hcp Co above bcc.", "In our tests on ten oxides and oxychlorides of divalent Cu, the gap in r²SCAN with a U missed measured ones by 0.4 eV on average, and was from 1.0 too narrow to 0.4 too wide.", "r²SCAN+U can choose the wrong magnetic order, or give one to a crystal that really has none."], "structure": {"cell": {"a": 5.665, "b": 5.699, "c": 8.019, "alpha": 83.32, "beta": 70.83, "gamma": 89.15}, "sites": [["Ca", "2i", 0.2235, 0.4957, 0.762], ["Cu", "1a", 0, 0, 0], ["H", "2i", 0.0481, 0.0449, 0.6284], ["H", "2i", 0.2036, 0.2277, 0.1752], ["H", "2i", 0.1926, 0.6354, 0.3796], ["H", "2i", 0.3024, 0.7091, 0.0417], ["H", "2i", 0.4397, 0.0601, 0.898], ["H", "2i", 0.4819, -0.0041, 0.3835], ["B", "2i", 0.2497, 0.2822, 0.4096], ["O", "2i", 0.1032, 0.2114, 0.5971], ["O", "2i", 0.095, 0.243, 0.2977], ["O", "2i", 0.1456, 0.6929, 0.0205], ["O", "2i", 0.316, 0.1737, 0.947], ["O", "2i", 0.3241, 0.5322, 0.396], ["O", "2i", 0.4896, 0.1638, 0.3495]], "relaxed_in": "r²SCAN+U (U = 3 eV on Cu)", "starting_structure": "a measured one from the Crystallography Open Database"}, "ground_state": {"method": "r²SCAN+U", "program": "dft", "energy_above_hull_meV_per_atom": 7, "magnetic_order": "antiferromagnetic"}, "notes_on_the_results": {"notes": ["The anisotropy is not settled, since second variation couldn't be solved, and self-consistent runs alone aren't made for an order of so low a symmetry. The finest k-mesh has 27 points, with a smearing of 0.05 eV.", "The remaining notes are on the crystal's structure and ground state.", "The crystal lies 7 meV per atom above another structure of this formula, a measured one (COD 1565024) in space group P-1 too but with its atoms arranged differently."]}, "run_times": {"this_calculation": ["r²SCAN single point with force-theorem magnetic anisotropy, stopped by an error (58 atoms, 3×3×3 k-mesh, spin-polarised): 81 s on 16 vCPUs (AMD EPYC).", "r²SCAN single point (58 atoms, 3×3×3 k-mesh, spin-polarised): 30 s on 16 vCPUs (AMD EPYC).", "pymatgen, Ewald sums of magnetic dipoles: 1 s on 4 vCPUs (Intel Xeon).", "Together these used 30 vCPU-minutes."]}}